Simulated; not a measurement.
{"material": "amorphous AlDyO₃ on GaN", "family": "amorphous insulators on GaN and silicon carbide", "design": {"channel": "GaN", "host": "Al", "guest": "Dy", "share": 0.5, "nitrogen": 0}, "what": "one periodic stack of amorphous AlDyO₃ and GaN(0001), with two interfaces", "formula": "Al23Dy23Ga120H18N120O78", "method": "Quenched from the melt with the learned potential PET-MAD, and partly relaxed in r²SCAN (our DFT code) with the channel's inner planes held. The barriers use this stack's line-up, HSE06 edges for the channel, and dielectric-dependent PBE0 edges for the vibrating glass. The channel is two mirrored halves, whose backs are capped with hydrogen and face each other across a gap.", "check_against_measurements": {"summary": "Barriers for holes were compared with 18 photoemission values from three groups, mostly of simple oxides on GaN. A change of insulator within one group's values was 0.63 eV off, against 1.03 eV for predicting no change, but among the metal oxides alone it was hardly better than predicting no change. Barriers for electrons failed the same check (1.6 eV off, no better than no change), and oxynitrides, the interface's own dipole and the other properties are unchecked.", "properties": {"barrier for holes": {"bar": "missed, with an error in a change of 0.63 eV, where 0.5 was allowed and predicting no change gives 1.03", "least_change_taken_as_resolved": "0.65 eV"}}, "failed": {"barrier for electrons": "an error in a change of 1.63 eV, against a bar of 0.50 and 1.60 for predicting no change"}}, "known_limit": "Against 12 measured cases on GaN and SiC, ten of this method's conduction edges were within about 0.8 eV, as often high as low. MgO's was about 3 eV too low, and that of an oxide of Al and Ti 1.5 eV too high. So a change in the barrier for electrons between insulators was no better than predicting none. Where our DFT code holds a lanthanide's 4f shell in the core, it uses pslibrary's PAW files with an added f projector. That projector was set by agreement with VASP, so a repeat in VASP isn't wholly independent.", "caveats": ["The learned potential treated Dy as Y. DFT has Dy with its 4f shell in the core, so the edges leave out any 4f levels.", "By our own rule, a cell is partly crystallised if its cations' strongest Bragg peak is over half a perfect crystal's. Glassy ones have 0.15 to 0.4 of it, and some lie between.", "The hybrid's gaps of these glasses can miss those of real films by about 2 eV either way. Silica's is 9.9 eV against a measured 8.9 (Afanas'ev and Stesmans, 2000), and MgO's barriers on GaN are 2.3 eV for holes and 0.1 for electrons, against a measured 1.2 and 2.8 (Supardan and colleagues, 2019)."], "against_photoemission": "This very pair wasn't compared. In the check's Al₂O₃ on GaN, the insulator's conduction edge over the channel's valence edge is 0.13 eV above the median of 3 series of measurements (whose values span 0.8 eV), and the barrier for holes is within 0.1 eV of the median of 2 series of measurements (whose values span 0.8 eV). In the check's Al₀.₆₄Ti₀.₃₆O₁.₆₈ on GaN, the insulator's conduction edge over the channel's valence edge is 1.55 eV above one group's measured value, and the barrier for holes is 0.66 eV above one group's measured value. This design may miss by another amount.", "quench_ps": 13.8, "partly_crystallised": false, "strongest_bragg_peak_of_the_cations": 0.219, "barriers_ev": {"electrons": 1.72, "holes": 1.428}, "r2scan_gap_at_one_k_point_ev": 2.091, "largest_force_left_ev_angstrom": 0.079, "structure_from_learned_potential": {"lattice_angstrom": [[9.567, 5.524, 0.0], [-9.567, 5.524, 0.0], [0.0, 0.0, 47.183]], "sites_fractional": [["Ga", 0.0056, 0.5013, 0.5906], ["Ga", 0.1652, 0.8305, 0.5983], ["Ga", 0.9959, 0.0003, 0.5942], ["Ga", 0.1719, 0.3353, 0.5958], ["Ga", 0.3328, 0.666, 0.5936], ["Ga", 0.3385, 0.1717, 0.5962], ["Ga", 0.5026, 0.5012, 0.5938], ["Ga", 0.6654, 0.8308, 0.5935], ["Ga", 0.5008, 0.0004, 0.5964], ["Ga", 0.6689, 0.3339, 0.5929], ["Ga", 0.8353, 0.6688, 0.5921], ["Ga", 0.8343, 0.1699, 0.5927], ["N", 0.1692, 0.6718, 0.5803], ["N", 0.3329, 0.9999, 0.5833], ["N", 0.1672, 0.1668, 0.5823], ["N", 0.3351, 0.5006, 0.5805], ["N", 0.4999, 0.834, 0.5816], ["N", 0.5025, 0.3337, 0.5808], ["N", 0.6684, 0.668, 0.58], ["N", 0.8313, 0.9999, 0.5804], ["N", 0.665, 0.1652, 0.5806], ["N", 0.8366, 0.5006, 0.5797], ["N", 0.0033, 0.8372, 0.5815], ["N", 0.0045, 0.3327, 0.5805], ["Ga", 0.1676, 0.6688, 0.5392], ["Ga", 0.333, 0.9997, 0.541], ["Ga", 0.1671, 0.167, 0.5403], ["Ga", 0.3333, 0.4999, 0.5395], ["Ga", 0.4999, 0.8338, 0.5398], ["Ga", 0.4997, 0.3329, 0.5395], ["Ga", 0.6666, 0.6667, 0.539], ["Ga", 0.8331, 0.9996, 0.5392], ["Ga", 0.6657, 0.1659, 0.5394], ["Ga", 0.8333, 0.4998, 0.5387], ["Ga", 0.0017, 0.8345, 0.5399], ["Ga", 0.0012, 0.3328, 0.5391], ["N", 0.0, 0.5, 0.526], ["N", 0.1667, 0.8333, 0.526], ["N", 0.0, 0.0, 0.526], ["N", 0.1667, 0.3333, 0.526], ["N", 0.3333, 0.6667, 0.526], ["N", 0.3333, 0.1667, 0.526], ["N", 0.5, 0.5, 0.526], ["N", 0.6667, 0.8333, 0.526], ["N", 0.5, 0.0, 0.526], ["N", 0.6667, 0.3333, 0.526], ["N", 0.8333, 0.6667, 0.526], ["N", 0.8333, 0.1667, 0.526], ["Ga", 0.0, 0.5, 0.4846], ["Ga", 0.1667, 0.8333, 0.4846], ["Ga", 0.0, 0.0, 0.4846], ["Ga", 0.1667, 0.3333, 0.4846], ["Ga", 0.3333, 0.6667, 0.4846], ["Ga", 0.3333, 0.1667, 0.4846], ["Ga", 0.5, 0.5, 0.4846], ["Ga", 0.6667, 0.8333, 0.4846], ["Ga", 0.5, 0.0, 0.4846], ["Ga", 0.6667, 0.3333, 0.4846], ["Ga", 0.8333, 0.6667, 0.4846], ["Ga", 0.8333, 0.1667, 0.4846], ["N", 0.1667, 0.6667, 0.471], ["N", 0.3333, 1.0, 0.471], ["N", 0.1667, 0.1667, 0.471], ["N", 0.3333, 0.5, 0.471], ["N", 0.5, 0.8333, 0.471], ["N", 0.5, 0.3333, 0.471], ["N", 0.6667, 0.6667, 0.471], ["N", 0.8333, 1.0, 0.471], ["N", 0.6667, 0.1667, 0.471], ["N", 0.8333, 0.5, 0.471], ["N", 0.0, 0.8333, 0.471], ["N", 1.0, 0.3333, 0.471], ["Ga", 0.1667, 0.6667, 0.4295], ["Ga", 0.3333, 1.0, 0.4295], ["Ga", 0.1667, 0.1667, 0.4295], ["Ga", 0.3333, 0.5, 0.4295], ["Ga", 0.5, 0.8333, 0.4295], ["Ga", 0.5, 0.3333, 0.4295], ["Ga", 0.6667, 0.6667, 0.4295], ["Ga", 0.8333, 1.0, 0.4295], ["Ga", 0.6667, 0.1667, 0.4295], ["Ga", 0.8333, 0.5, 0.4295], ["Ga", 0.0, 0.8333, 0.4295], ["Ga", 1.0, 0.3333, 0.4295], ["N", 0.0, 0.5, 0.416], ["N", 0.1667, 0.8333, 0.416], ["N", 0.0, 0.0, 0.416], ["N", 0.1667, 0.3333, 0.416], ["N", 0.3333, 0.6667, 0.416], ["N", 0.3333, 0.1667, 0.416], ["N", 0.5, 0.5, 0.416], ["N", 0.6667, 0.8333, 0.416], ["N", 0.5, 0.0, 0.416], ["N", 0.6667, 0.3333, 0.416], ["N", 0.8333, 0.6667, 0.416], ["N", 0.8333, 0.1667, 0.416], ["Ga", 0.0, 0.5, 0.3745], ["Ga", 0.1667, 0.8333, 0.3745], ["Ga", 0.0, 0.0, 0.3745], ["Ga", 0.1667, 0.3333, 0.3745], ["Ga", 0.3333, 0.6667, 0.3745], ["Ga", 0.3333, 0.1667, 0.3745], ["Ga", 0.5, 0.5, 0.3745], ["Ga", 0.6667, 0.8333, 0.3745], ["Ga", 0.5, 0.0, 0.3745], ["Ga", 0.6667, 0.3333, 0.3745], ["Ga", 0.8333, 0.6667, 0.3745], ["Ga", 0.8333, 0.1667, 0.3745], ["N", 0.1667, 0.6667, 0.3609], ["N", 0.3333, 1.0, 0.3609], ["N", 0.1667, 0.1667, 0.3609], ["N", 0.3333, 0.5, 0.3609], ["N", 0.5, 0.8333, 0.3609], ["N", 0.5, 0.3333, 0.3609], ["N", 0.6667, 0.6667, 0.3609], ["N", 0.8333, 1.0, 0.3609], ["N", 0.6667, 0.1667, 0.3609], ["N", 0.8333, 0.5, 0.3609], ["N", 0.0, 0.8333, 0.3609], ["N", 1.0, 0.3333, 0.3609], ["H", 0.3333, 1.0, 0.3393], ["H", 0.1667, 0.1667, 0.3393], ["H", 0.3333, 0.5, 0.3393], ["H", 0.5, 0.8333, 0.3393], ["H", 0.6667, 0.6667, 0.3393], ["H", 0.6667, 0.1667, 0.3393], ["H", 0.8333, 0.5, 0.3393], ["H", 0.0, 0.8333, 0.3393], ["H", 1.0, 0.3333, 0.3393], ["Ga", 0.0091, 0.5017, 0.9971], ["Ga", 0.1611, 0.8319, 0.0027], ["Ga", 0.006, 0.004, 0.9995], ["Ga", 0.1712, 0.3357, 0.0019], ["Ga", 0.337, 0.6724, 0.0007], ["Ga", 0.3372, 0.1666, 0.0007], ["Ga", 0.5046, 0.4989, 0.9982], ["Ga", 0.6683, 0.8311, 0.001], ["Ga", 0.5054, 0.0018, 0.9997], ["Ga", 0.6757, 0.3393, 0.0009], ["Ga", 0.84, 0.6728, 0.9982], ["Ga", 0.834, 0.1648, 0.9992], ["N", 0.1674, 0.6661, 0.0142], ["N", 0.3368, 0.9996, 0.0131], ["N", 0.1714, 0.1692, 0.014], ["N", 0.3393, 0.5041, 0.0131], ["N", 0.5034, 0.8357, 0.0142], ["N", 0.5041, 0.3333, 0.0136], ["N", 0.6695, 0.6651, 0.0132], ["N", 0.8371, 0.0007, 0.0129], ["N", 0.6696, 0.168, 0.0137], ["N", 0.845, 0.5078, 0.0123], ["N", 0.9983, 0.8379, 0.015], ["N", 0.0006, 0.332, 0.0129], ["Ga", 0.166, 0.6654, 0.0552], ["Ga", 0.3343, 0.0001, 0.055], ["Ga", 0.167, 0.1664, 0.0553], ["Ga", 0.3351, 0.501, 0.0548], ["Ga", 0.5003, 0.8337, 0.0553], ["Ga", 0.5007, 0.3339, 0.0548], ["Ga", 0.6672, 0.666, 0.0545], ["Ga", 0.8343, 0.0004, 0.0546], ["Ga", 0.6669, 0.1666, 0.0549], ["Ga", 0.8362, 0.5023, 0.0542], ["Ga", 0.9986, 0.8336, 0.0555], ["Ga", 0.9994, 0.3333, 0.0546], ["N", 0.0, 0.5, 0.0686], ["N", 0.1667, 0.8333, 0.0686], ["N", 0.0, 0.0, 0.0686], ["N", 0.1667, 0.3333, 0.0686], ["N", 0.3333, 0.6667, 0.0686], ["N", 0.3333, 0.1667, 0.0686], ["N", 0.5, 0.5, 0.0686], ["N", 0.6667, 0.8333, 0.0686], ["N", 0.5, 0.0, 0.0686], ["N", 0.6667, 0.3333, 0.0686], ["N", 0.8333, 0.6667, 0.0686], ["N", 0.8333, 0.1667, 0.0686], ["Ga", 0.0, 0.5, 0.1101], ["Ga", 0.1667, 0.8333, 0.1101], ["Ga", 0.0, 0.0, 0.1101], ["Ga", 0.1667, 0.3333, 0.1101], ["Ga", 0.3333, 0.6667, 0.1101], ["Ga", 0.3333, 0.1667, 0.1101], ["Ga", 0.5, 0.5, 0.1101], ["Ga", 0.6667, 0.8333, 0.1101], ["Ga", 0.5, 0.0, 0.1101], ["Ga", 0.6667, 0.3333, 0.1101], ["Ga", 0.8333, 0.6667, 0.1101], ["Ga", 0.8333, 0.1667, 0.1101], ["N", 0.1667, 0.6667, 0.1237], ["N", 0.3333, 1.0, 0.1237], ["N", 0.1667, 0.1667, 0.1237], ["N", 0.3333, 0.5, 0.1237], ["N", 0.5, 0.8333, 0.1237], ["N", 0.5, 0.3333, 0.1237], ["N", 0.6667, 0.6667, 0.1237], ["N", 0.8333, 1.0, 0.1237], ["N", 0.6667, 0.1667, 0.1237], ["N", 0.8333, 0.5, 0.1237], ["N", 0.0, 0.8333, 0.1237], ["N", 1.0, 0.3333, 0.1237], ["Ga", 0.1667, 0.6667, 0.1651], ["Ga", 0.3333, 1.0, 0.1651], ["Ga", 0.1667, 0.1667, 0.1651], ["Ga", 0.3333, 0.5, 0.1651], ["Ga", 0.5, 0.8333, 0.1651], ["Ga", 0.5, 0.3333, 0.1651], ["Ga", 0.6667, 0.6667, 0.1651], ["Ga", 0.8333, 1.0, 0.1651], ["Ga", 0.6667, 0.1667, 0.1651], ["Ga", 0.8333, 0.5, 0.1651], ["Ga", 0.0, 0.8333, 0.1651], ["Ga", 1.0, 0.3333, 0.1651], ["N", 0.0, 0.5, 0.1787], ["N", 0.1667, 0.8333, 0.1787], ["N", 0.0, 0.0, 0.1787], ["N", 0.1667, 0.3333, 0.1787], ["N", 0.3333, 0.6667, 0.1787], ["N", 0.3333, 0.1667, 0.1787], ["N", 0.5, 0.5, 0.1787], ["N", 0.6667, 0.8333, 0.1787], ["N", 0.5, 0.0, 0.1787], ["N", 0.6667, 0.3333, 0.1787], ["N", 0.8333, 0.6667, 0.1787], ["N", 0.8333, 0.1667, 0.1787], ["Ga", 0.0, 0.5, 0.2202], ["Ga", 0.1667, 0.8333, 0.2202], ["Ga", 0.0, 0.0, 0.2202], ["Ga", 0.1667, 0.3333, 0.2202], ["Ga", 0.3333, 0.6667, 0.2202], ["Ga", 0.3333, 0.1667, 0.2202], ["Ga", 0.5, 0.5, 0.2202], ["Ga", 0.6667, 0.8333, 0.2202], ["Ga", 0.5, 0.0, 0.2202], ["Ga", 0.6667, 0.3333, 0.2202], ["Ga", 0.8333, 0.6667, 0.2202], ["Ga", 0.8333, 0.1667, 0.2202], ["N", 0.1667, 0.6667, 0.2337], ["N", 0.3333, 1.0, 0.2337], ["N", 0.1667, 0.1667, 0.2337], ["N", 0.3333, 0.5, 0.2337], ["N", 0.5, 0.8333, 0.2337], ["N", 0.5, 0.3333, 0.2337], ["N", 0.6667, 0.6667, 0.2337], ["N", 0.8333, 1.0, 0.2337], ["N", 0.6667, 0.1667, 0.2337], ["N", 0.8333, 0.5, 0.2337], ["N", 0.0, 0.8333, 0.2337], ["N", 1.0, 0.3333, 0.2337], ["H", 0.3333, 1.0, 0.2554], ["H", 0.1667, 0.1667, 0.2554], ["H", 0.3333, 0.5, 0.2554], ["H", 0.5, 0.8333, 0.2554], ["H", 0.6667, 0.6667, 0.2554], ["H", 0.6667, 0.1667, 0.2554], ["H", 0.8333, 0.5, 0.2554], ["H", 0.0, 0.8333, 0.2554], ["H", 1.0, 0.3333, 0.2554], ["Al", 0.9177, 0.1709, 0.7456], ["Dy", 0.301, 0.8515, 0.9398], ["O", 0.9014, 0.5647, 0.797], ["O", 0.6974, 0.3166, 0.7613], ["Al", 0.001, 0.9742, 0.7721], ["Al", 0.634, 0.1831, 0.737], ["O", 0.1541, 0.0407, 0.7488], ["O", 0.5117, 0.9874, 0.9595], ["O", 0.676, 0.8352, 0.6336], ["O", 0.3327, 0.5265, 0.7299], ["Dy", 0.8379, 0.3246, 0.9334], ["O", 0.407, 0.8024, 0.7769], ["O", 0.129, 0.8257, 0.9651], ["O", 0.014, 0.3441, 0.7331], ["O", 0.6739, 0.2651, 0.7027], ["O", 0.3387, 0.4503, 0.8647], ["Dy", 0.4568, 0.8091, 0.6628], ["O", 0.8849, 0.3101, 0.7935], ["O", 0.807, 0.1407, 0.9599], ["Dy", 0.0935, 0.7124, 0.6856], ["O", 0.0621, 0.892, 0.6949], ["O", 0.9089, 0.7165, 0.8538], ["O", 0.7094, 0.344, 0.6318], ["O", 0.1877, 0.3663, 0.6349], ["Al", 0.1898, 0.19, 0.9474], ["Dy", 0.6764, 0.6527, 0.6602], ["O", 0.7304, 0.0052, 0.6773], ["Dy", 0.3595, 0.8468, 0.7344], ["Dy", 0.4256, 0.9176, 0.8173], ["Dy", 0.8583, 0.1368, 0.8188], ["Al", 0.7341, 0.9489, 0.7127], ["O", 0.6832, 0.9587, 0.9098], ["O", 0.7336, 0.0902, 0.7361], ["Al", 0.7876, 0.8953, 0.8897], ["O", 0.3583, 0.8476, 0.8958], ["Al", 0.0068, 0.8619, 0.9418], ["O", 0.1467, 0.828, 0.6373], ["Al", 0.7619, 0.6906, 0.7369], ["O", 0.9647, 0.3147, 0.8963], ["O", 0.619, 0.4709, 0.8285], ["O", 0.9435, 0.0969, 0.7771], ["O", 0.7284, 0.7748, 0.7071], ["O", 0.6683, 0.7125, 0.8853], ["Dy", 0.387, 0.3856, 0.8256], ["Dy", 0.1554, 0.0138, 0.655], ["O", 0.343, 0.0727, 0.7956], ["O", 0.8535, 0.7151, 0.9599], ["O", 0.4457, 0.0767, 0.7413], ["O", 0.3021, 0.5312, 0.9149], ["Al", 0.3403, 0.1323, 0.7613], ["O", 0.0434, 0.9319, 0.8052], ["O", 0.8543, 0.4996, 0.9024], ["O", 0.9686, 0.9991, 0.6345], ["O", 0.636, 0.1147, 0.8261], ["O", 0.514, 0.5075, 0.6319], ["Al", 0.8559, 0.5042, 0.6413], ["Al", 0.1604, 0.502, 0.6463], ["O", 0.3207, 0.8472, 0.6886], ["Al", 0.8156, 0.0014, 0.6453], ["O", 0.2528, 0.9219, 0.8423], ["O", 0.5319, 0.4463, 0.9041], ["O", 0.5263, 0.4933, 0.9598], ["Al", 0.7238, 0.4458, 0.7016], ["Al", 0.2075, 0.5013, 0.9471], ["Dy", 0.077, 0.2139, 0.8736], ["O", 0.3869, 0.3064, 0.763], ["O", 0.2341, 0.2473, 0.9114], ["Al", 0.9432, 0.445, 0.8792], ["O", 0.5865, 0.4567, 0.6857], ["Dy", 0.3678, 0.3677, 0.6644], ["O", 0.578, 0.5974, 0.7436], ["Al", 0.4137, 0.4704, 0.7573], ["Al", 0.5135, 0.6593, 0.7149], ["O", 0.8308, 0.6421, 0.6307], ["Al", 0.2108, 0.0291, 0.8221], ["Dy", 0.1121, 0.7917, 0.8756], ["O", 0.5147, 0.0014, 0.6358], ["O", 0.6542, 0.8332, 0.9619], ["Dy", 0.5242, 0.299, 0.9365], ["O", 0.8687, 0.5252, 0.6775], ["O", 0.3312, 0.1724, 0.9608], ["O", 0.8415, 0.4042, 0.8481], ["O", 0.8744, 0.0255, 0.8627], ["O", 0.3057, 0.658, 0.6325], ["O", 0.0467, 0.0293, 0.9599], ["O", 0.8271, 0.1546, 0.6318], ["Al", 0.1621, 0.4969, 0.7194], ["O", 0.5166, 0.8573, 0.8512], ["O", 0.136, 0.8835, 0.9156], ["Dy", 0.7039, 0.3286, 0.8095], ["O", 0.4722, 0.6225, 0.6787], ["O", 0.2049, 0.1752, 0.6898], ["O", 0.1407, 0.5372, 0.7787], ["O", 0.1546, 0.5192, 0.6823], ["O", 0.1376, 0.6445, 0.7278], ["O", 0.0478, 0.3029, 0.8364], ["Dy", 0.8527, 0.7116, 0.8111], ["Dy", 0.0484, 0.4927, 0.8219], ["O", 0.3896, 0.5253, 0.7906], ["O", 0.6991, 0.3515, 0.9626], ["Dy", 0.5711, 0.0252, 0.8815], ["O", 0.9308, 0.0465, 0.7214], ["O", 0.8588, 0.8043, 0.7643], ["O", 0.3122, 0.6705, 0.9617], ["O", 0.5377, 0.832, 0.717], ["O", 0.8846, 0.8702, 0.9163], ["O", 0.2289, 0.1775, 0.839], ["Dy", 0.6707, 0.68, 0.9348], ["Al", 0.0906, 0.0444, 0.7136], ["O", 0.8142, 0.5688, 0.7291], ["Dy", 0.674, 0.172, 0.6598], ["Dy", 0.937, 0.4816, 0.758], ["Al", 0.6658, 0.9837, 0.9467], ["O", 0.6174, 0.2014, 0.9097], ["O", 0.2833, 0.6616, 0.8256], ["Dy", 0.3489, 0.6678, 0.8709], ["Dy", 0.7188, 0.5405, 0.8732], ["Al", 0.3619, 0.4222, 0.9009], ["O", 0.108, 0.5889, 0.8692], ["Al", 0.3115, 0.6314, 0.7905], ["O", 0.3352, 0.192, 0.635], ["O", 0.0374, 0.4744, 0.9579], ["O", 0.0095, 0.5017, 0.6309], ["O", 0.1885, 0.3399, 0.9618]]}, "structure_after_r2scan": {"lattice_angstrom": [[9.567, 5.524, 0.0], [-9.567, 5.524, 0.0], [0.0, 0.0, 47.183]], "sites_fractional": [["Ga", 0.0027, 0.5006, 0.5911], ["Ga", 0.1629, 0.8296, 0.5982], ["Ga", 0.9933, 0.9992, 0.5945], ["Ga", 0.1692, 0.334, 0.596], ["Ga", 0.33, 0.6643, 0.594], ["Ga", 0.3358, 0.1704, 0.5965], ["Ga", 0.5, 0.4998, 0.5941], ["Ga", 0.6629, 0.8292, 0.5937], ["Ga", 0.4983, 0.9989, 0.5966], ["Ga", 0.666, 0.3319, 0.593], ["Ga", 0.8329, 0.6674, 0.593], ["Ga", 0.8321, 0.1687, 0.5932], ["N", 0.1667, 0.6701, 0.5804], ["N", 0.331, 0.9992, 0.5833], ["N", 0.1647, 0.1656, 0.5824], ["N", 0.3327, 0.4994, 0.5806], ["N", 0.4973, 0.8323, 0.5818], ["N", 0.5001, 0.3324, 0.5809], ["N", 0.6664, 0.6666, 0.5802], ["N", 0.8291, 0.9988, 0.5806], ["N", 0.6631, 0.1638, 0.5807], ["N", 0.8341, 0.4996, 0.58], ["N", 0.0002, 0.8357, 0.5817], ["N", 0.002, 0.3321, 0.5807], ["Ga", 0.1674, 0.6686, 0.5394], ["Ga", 0.3328, 0.9997, 0.5411], ["Ga", 0.1667, 0.1669, 0.5404], ["Ga", 0.3331, 0.4998, 0.5397], ["Ga", 0.4995, 0.8336, 0.54], ["Ga", 0.4995, 0.3328, 0.5396], ["Ga", 0.6664, 0.6666, 0.5392], ["Ga", 0.833, 0.9996, 0.5394], ["Ga", 0.6655, 0.1656, 0.5395], ["Ga", 0.8332, 0.4999, 0.5389], ["Ga", 0.0011, 0.8341, 0.5401], ["Ga", 0.0009, 0.3328, 0.5393], ["N", 0.0, 0.5, 0.526], ["N", 0.1667, 0.8333, 0.526], ["N", 0.0, 0.0, 0.526], ["N", 0.1667, 0.3333, 0.526], ["N", 0.3333, 0.6667, 0.526], ["N", 0.3333, 0.1667, 0.526], ["N", 0.5, 0.5, 0.526], ["N", 0.6667, 0.8333, 0.526], ["N", 0.5, 0.0, 0.526], ["N", 0.6667, 0.3333, 0.526], ["N", 0.8333, 0.6667, 0.526], ["N", 0.8333, 0.1667, 0.526], ["Ga", 0.0, 0.5, 0.4846], ["Ga", 0.1667, 0.8333, 0.4846], ["Ga", 0.0, 0.0, 0.4846], ["Ga", 0.1667, 0.3333, 0.4846], ["Ga", 0.3333, 0.6667, 0.4846], ["Ga", 0.3333, 0.1667, 0.4846], ["Ga", 0.5, 0.5, 0.4846], ["Ga", 0.6667, 0.8333, 0.4846], ["Ga", 0.5, 0.0, 0.4846], ["Ga", 0.6667, 0.3333, 0.4846], ["Ga", 0.8333, 0.6667, 0.4846], ["Ga", 0.8333, 0.1667, 0.4846], ["N", 0.1667, 0.6667, 0.471], ["N", 0.3333, 1.0, 0.471], ["N", 0.1667, 0.1667, 0.471], ["N", 0.3333, 0.5, 0.471], ["N", 0.5, 0.8333, 0.471], ["N", 0.5, 0.3333, 0.471], ["N", 0.6667, 0.6667, 0.471], ["N", 0.8333, 1.0, 0.471], ["N", 0.6667, 0.1667, 0.471], ["N", 0.8333, 0.5, 0.471], ["N", 0.0, 0.8333, 0.471], ["N", 1.0, 0.3333, 0.471], ["Ga", 0.1667, 0.6667, 0.4295], ["Ga", 0.3333, 1.0, 0.4295], ["Ga", 0.1667, 0.1667, 0.4295], ["Ga", 0.3333, 0.5, 0.4295], ["Ga", 0.5, 0.8333, 0.4295], ["Ga", 0.5, 0.3333, 0.4295], ["Ga", 0.6667, 0.6667, 0.4295], ["Ga", 0.8333, 1.0, 0.4295], ["Ga", 0.6667, 0.1667, 0.4295], ["Ga", 0.8333, 0.5, 0.4295], ["Ga", 0.0, 0.8333, 0.4295], ["Ga", 1.0, 0.3333, 0.4295], ["N", 0.0, 0.5, 0.416], ["N", 0.1667, 0.8333, 0.416], ["N", 0.0, 0.0, 0.416], ["N", 0.1667, 0.3333, 0.416], ["N", 0.3333, 0.6667, 0.416], ["N", 0.3333, 0.1667, 0.416], ["N", 0.5, 0.5, 0.416], ["N", 0.6667, 0.8333, 0.416], ["N", 0.5, 0.0, 0.416], ["N", 0.6667, 0.3333, 0.416], ["N", 0.8333, 0.6667, 0.416], ["N", 0.8333, 0.1667, 0.416], ["Ga", 0.0, 0.5, 0.3745], ["Ga", 0.1667, 0.8333, 0.3745], ["Ga", 0.0, 0.0, 0.3745], ["Ga", 0.1667, 0.3333, 0.3745], ["Ga", 0.3333, 0.6667, 0.3745], ["Ga", 0.3333, 0.1667, 0.3745], ["Ga", 0.5, 0.5, 0.3745], ["Ga", 0.6667, 0.8333, 0.3745], ["Ga", 0.5, 0.0, 0.3745], ["Ga", 0.6667, 0.3333, 0.3745], ["Ga", 0.8333, 0.6667, 0.3745], ["Ga", 0.8333, 0.1667, 0.3745], ["N", 0.1667, 0.6667, 0.3609], ["N", 0.3333, 1.0, 0.3609], ["N", 0.1667, 0.1667, 0.3609], ["N", 0.3333, 0.5, 0.3609], ["N", 0.5, 0.8333, 0.3609], ["N", 0.5, 0.3333, 0.3609], ["N", 0.6667, 0.6667, 0.3609], ["N", 0.8333, 1.0, 0.3609], ["N", 0.6667, 0.1667, 0.3609], ["N", 0.8333, 0.5, 0.3609], ["N", 0.0, 0.8333, 0.3609], ["N", 1.0, 0.3333, 0.3609], ["H", 0.3333, 1.0, 0.3393], ["H", 0.1667, 0.1667, 0.3393], ["H", 0.3333, 0.5, 0.3393], ["H", 0.5, 0.8333, 0.3393], ["H", 0.6667, 0.6667, 0.3393], ["H", 0.6667, 0.1667, 0.3393], ["H", 0.8333, 0.5, 0.3393], ["H", 0.0, 0.8333, 0.3393], ["H", 1.0, 0.3333, 0.3393], ["Ga", 0.0062, 0.5008, 0.9972], ["Ga", 0.1597, 0.8314, 0.0026], ["Ga", 0.0043, 0.0034, 0.9997], ["Ga", 0.1691, 0.3351, 0.002], ["Ga", 0.3348, 0.6708, 0.0006], ["Ga", 0.3352, 0.1666, 0.0006], ["Ga", 0.5036, 0.4987, 0.9983], ["Ga", 0.6664, 0.8304, 0.001], ["Ga", 0.5028, 0.0007, 0.9998], ["Ga", 0.6726, 0.3378, 0.001], ["Ga", 0.8386, 0.6731, 0.9983], ["Ga", 0.8316, 0.1637, 0.9991], ["N", 0.1656, 0.6653, 0.0141], ["N", 0.3352, 0.9996, 0.0131], ["N", 0.1698, 0.1688, 0.0141], ["N", 0.3378, 0.5033, 0.0131], ["N", 0.5014, 0.8346, 0.0141], ["N", 0.5021, 0.3327, 0.0137], ["N", 0.6684, 0.6653, 0.0133], ["N", 0.8355, 0.9999, 0.0129], ["N", 0.6678, 0.167, 0.0137], ["N", 0.8426, 0.507, 0.0122], ["N", 0.9973, 0.8378, 0.0151], ["N", 0.9986, 0.3312, 0.0129], ["Ga", 0.1658, 0.6655, 0.055], ["Ga", 0.3342, 0.0003, 0.0548], ["Ga", 0.1668, 0.1665, 0.0553], ["Ga", 0.335, 0.501, 0.0547], ["Ga", 0.5, 0.8335, 0.0552], ["Ga", 0.5003, 0.3337, 0.0548], ["Ga", 0.6671, 0.6661, 0.0545], ["Ga", 0.834, 0.0002, 0.0546], ["Ga", 0.6667, 0.1665, 0.0549], ["Ga", 0.8359, 0.5022, 0.0541], ["Ga", 0.9986, 0.8337, 0.0555], ["Ga", 0.999, 0.3332, 0.0546], ["N", 0.0, 0.5, 0.0686], ["N", 0.1667, 0.8333, 0.0686], ["N", 0.0, 0.0, 0.0686], ["N", 0.1667, 0.3333, 0.0686], ["N", 0.3333, 0.6667, 0.0686], ["N", 0.3333, 0.1667, 0.0686], ["N", 0.5, 0.5, 0.0686], ["N", 0.6667, 0.8333, 0.0686], ["N", 0.5, 0.0, 0.0686], ["N", 0.6667, 0.3333, 0.0686], ["N", 0.8333, 0.6667, 0.0686], ["N", 0.8333, 0.1667, 0.0686], ["Ga", 0.0, 0.5, 0.1101], ["Ga", 0.1667, 0.8333, 0.1101], ["Ga", 0.0, 0.0, 0.1101], ["Ga", 0.1667, 0.3333, 0.1101], ["Ga", 0.3333, 0.6667, 0.1101], ["Ga", 0.3333, 0.1667, 0.1101], ["Ga", 0.5, 0.5, 0.1101], ["Ga", 0.6667, 0.8333, 0.1101], ["Ga", 0.5, 0.0, 0.1101], ["Ga", 0.6667, 0.3333, 0.1101], ["Ga", 0.8333, 0.6667, 0.1101], ["Ga", 0.8333, 0.1667, 0.1101], ["N", 0.1667, 0.6667, 0.1237], ["N", 0.3333, 1.0, 0.1237], ["N", 0.1667, 0.1667, 0.1237], ["N", 0.3333, 0.5, 0.1237], ["N", 0.5, 0.8333, 0.1237], ["N", 0.5, 0.3333, 0.1237], ["N", 0.6667, 0.6667, 0.1237], ["N", 0.8333, 1.0, 0.1237], ["N", 0.6667, 0.1667, 0.1237], ["N", 0.8333, 0.5, 0.1237], ["N", 0.0, 0.8333, 0.1237], ["N", 1.0, 0.3333, 0.1237], ["Ga", 0.1667, 0.6667, 0.1651], ["Ga", 0.3333, 1.0, 0.1651], ["Ga", 0.1667, 0.1667, 0.1651], ["Ga", 0.3333, 0.5, 0.1651], ["Ga", 0.5, 0.8333, 0.1651], ["Ga", 0.5, 0.3333, 0.1651], ["Ga", 0.6667, 0.6667, 0.1651], ["Ga", 0.8333, 1.0, 0.1651], ["Ga", 0.6667, 0.1667, 0.1651], ["Ga", 0.8333, 0.5, 0.1651], ["Ga", 0.0, 0.8333, 0.1651], ["Ga", 1.0, 0.3333, 0.1651], ["N", 0.0, 0.5, 0.1787], ["N", 0.1667, 0.8333, 0.1787], ["N", 0.0, 0.0, 0.1787], ["N", 0.1667, 0.3333, 0.1787], ["N", 0.3333, 0.6667, 0.1787], ["N", 0.3333, 0.1667, 0.1787], ["N", 0.5, 0.5, 0.1787], ["N", 0.6667, 0.8333, 0.1787], ["N", 0.5, 0.0, 0.1787], ["N", 0.6667, 0.3333, 0.1787], ["N", 0.8333, 0.6667, 0.1787], ["N", 0.8333, 0.1667, 0.1787], ["Ga", 0.0, 0.5, 0.2202], ["Ga", 0.1667, 0.8333, 0.2202], ["Ga", 0.0, 0.0, 0.2202], ["Ga", 0.1667, 0.3333, 0.2202], ["Ga", 0.3333, 0.6667, 0.2202], ["Ga", 0.3333, 0.1667, 0.2202], ["Ga", 0.5, 0.5, 0.2202], ["Ga", 0.6667, 0.8333, 0.2202], ["Ga", 0.5, 0.0, 0.2202], ["Ga", 0.6667, 0.3333, 0.2202], ["Ga", 0.8333, 0.6667, 0.2202], ["Ga", 0.8333, 0.1667, 0.2202], ["N", 0.1667, 0.6667, 0.2337], ["N", 0.3333, 1.0, 0.2337], ["N", 0.1667, 0.1667, 0.2337], ["N", 0.3333, 0.5, 0.2337], ["N", 0.5, 0.8333, 0.2337], ["N", 0.5, 0.3333, 0.2337], ["N", 0.6667, 0.6667, 0.2337], ["N", 0.8333, 1.0, 0.2337], ["N", 0.6667, 0.1667, 0.2337], ["N", 0.8333, 0.5, 0.2337], ["N", 0.0, 0.8333, 0.2337], ["N", 1.0, 0.3333, 0.2337], ["H", 0.3333, 1.0, 0.2554], ["H", 0.1667, 0.1667, 0.2554], ["H", 0.3333, 0.5, 0.2554], ["H", 0.5, 0.8333, 0.2554], ["H", 0.6667, 0.6667, 0.2554], ["H", 0.6667, 0.1667, 0.2554], ["H", 0.8333, 0.5, 0.2554], ["H", 0.0, 0.8333, 0.2554], ["H", 1.0, 0.3333, 0.2554], ["Al", 0.9056, 0.1647, 0.7449], ["Dy", 0.296, 0.8474, 0.9394], ["O", 0.8837, 0.5595, 0.7974], ["O", 0.6814, 0.3065, 0.762], ["Al", 0.9869, 0.9692, 0.772], ["Al", 0.6194, 0.1757, 0.7372], ["O", 0.1397, 0.0342, 0.7488], ["O", 0.505, 0.9822, 0.9598], ["O", 0.6725, 0.8317, 0.6337], ["O", 0.319, 0.526, 0.73], ["Dy", 0.8275, 0.3196, 0.9335], ["O", 0.3929, 0.7985, 0.777], ["O", 0.1277, 0.827, 0.9652], ["O", 0.0008, 0.3397, 0.7336], ["O", 0.6607, 0.2578, 0.703], ["O", 0.3241, 0.4463, 0.8644], ["Dy", 0.4509, 0.807, 0.6633], ["O", 0.87, 0.3093, 0.7948], ["O", 0.8001, 0.1373, 0.9601], ["Dy", 0.0844, 0.7067, 0.685], ["O", 0.0522, 0.8862, 0.6945], ["O", 0.8986, 0.7153, 0.8539], ["O", 0.7037, 0.339, 0.6318], ["O", 0.1824, 0.3633, 0.6351], ["Al", 0.1843, 0.189, 0.947], ["Dy", 0.6672, 0.6483, 0.6606], ["O", 0.7209, 0.9992, 0.6772], ["Dy", 0.3445, 0.8397, 0.7343], ["Dy", 0.4138, 0.9147, 0.8173], ["Dy", 0.8464, 0.135, 0.8189], ["Al", 0.7221, 0.9433, 0.7127], ["O", 0.6751, 0.9563, 0.9097], ["O", 0.7209, 0.0837, 0.736], ["Al", 0.7808, 0.8938, 0.8899], ["O", 0.3498, 0.8457, 0.8951], ["Al", 0.0031, 0.8625, 0.9417], ["O", 0.1418, 0.825, 0.6369], ["Al", 0.7468, 0.6837, 0.7373], ["O", 0.9538, 0.3148, 0.896], ["O", 0.6023, 0.4664, 0.829], ["O", 0.9287, 0.0919, 0.777], ["O", 0.7151, 0.7692, 0.7075], ["O", 0.6628, 0.711, 0.886], ["Dy", 0.3716, 0.3823, 0.8253], ["Dy", 0.1514, 0.0104, 0.6552], ["O", 0.3325, 0.0743, 0.7955], ["O", 0.8509, 0.7172, 0.9602], ["O", 0.4308, 0.0696, 0.7411], ["O", 0.2895, 0.5273, 0.9145], ["Al", 0.3271, 0.1284, 0.7608], ["O", 0.031, 0.9279, 0.8051], ["O", 0.8378, 0.4944, 0.9034], ["O", 0.9649, 0.9973, 0.6349], ["O", 0.624, 0.1122, 0.8279], ["O", 0.5081, 0.5044, 0.6321], ["Al", 0.8485, 0.4988, 0.6418], ["Al", 0.1552, 0.4988, 0.6465], ["O", 0.31, 0.8411, 0.688], ["Al", 0.8104, 0.998, 0.6455], ["O", 0.2426, 0.9219, 0.842], ["O", 0.5208, 0.4441, 0.9037], ["O", 0.5256, 0.4941, 0.9601], ["Al", 0.7121, 0.4386, 0.7017], ["Al", 0.198, 0.4974, 0.9469], ["Dy", 0.0655, 0.2147, 0.8735], ["O", 0.3696, 0.3012, 0.7616], ["O", 0.224, 0.2449, 0.9111], ["Al", 0.9291, 0.4448, 0.8798], ["O", 0.577, 0.4517, 0.6856], ["Dy", 0.3611, 0.3641, 0.6648], ["O", 0.5629, 0.593, 0.744], ["Al", 0.3969, 0.4657, 0.7571], ["Al", 0.501, 0.6552, 0.7149], ["O", 0.8248, 0.6379, 0.6316], ["Al", 0.1992, 0.0279, 0.8216], ["Dy", 0.1024, 0.793, 0.8753], ["O", 0.5109, 0.9989, 0.6359], ["O", 0.6502, 0.831, 0.9619], ["Dy", 0.5178, 0.2986, 0.9358], ["O", 0.8588, 0.5142, 0.6782], ["O", 0.3274, 0.1755, 0.9609], ["O", 0.826, 0.4067, 0.8489], ["O", 0.8636, 0.0252, 0.8629], ["O", 0.301, 0.6547, 0.6329], ["O", 0.0429, 0.0289, 0.9601], ["O", 0.8234, 0.1519, 0.6322], ["Al", 0.1474, 0.4926, 0.7194], ["O", 0.5046, 0.8502, 0.8505], ["O", 0.1314, 0.8828, 0.9157], ["Dy", 0.6869, 0.3238, 0.8103], ["O", 0.4621, 0.6167, 0.6787], ["O", 0.1979, 0.1694, 0.69], ["O", 0.1234, 0.538, 0.779], ["O", 0.1436, 0.5128, 0.6824], ["O", 0.124, 0.6407, 0.7272], ["O", 0.0331, 0.3037, 0.8367], ["Dy", 0.839, 0.7092, 0.8113], ["Dy", 0.0317, 0.4929, 0.8223], ["O", 0.3689, 0.5183, 0.7904], ["O", 0.6896, 0.3463, 0.9628], ["Dy", 0.5628, 0.0213, 0.8808], ["O", 0.9197, 0.0413, 0.721], ["O", 0.8439, 0.7993, 0.7645], ["O", 0.3048, 0.666, 0.9618], ["O", 0.5248, 0.8279, 0.7165], ["O", 0.8811, 0.872, 0.9162], ["O", 0.2136, 0.1742, 0.8389], ["Dy", 0.668, 0.6793, 0.9347], ["Al", 0.0794, 0.0381, 0.7133], ["O", 0.7976, 0.5608, 0.7295], ["Dy", 0.6693, 0.1689, 0.6602], ["Dy", 0.9196, 0.475, 0.7585], ["Al", 0.6591, 0.9805, 0.9466], ["O", 0.6081, 0.1939, 0.9106], ["O", 0.2677, 0.66, 0.8256], ["Dy", 0.3339, 0.6636, 0.8704], ["Dy", 0.7073, 0.5374, 0.8728], ["Al", 0.3513, 0.4197, 0.9004], ["O", 0.094, 0.5888, 0.8698], ["Al", 0.2945, 0.6279, 0.7905], ["O", 0.3312, 0.1898, 0.6354], ["O", 0.0286, 0.4708, 0.958], ["O", 0.0045, 0.5006, 0.6314], ["O", 0.1827, 0.3383, 0.962]]}, "definitions": "The barrier for holes is the channel's valence edge less the insulator's, and that for electrons is the insulator's conduction edge less the channel's. By our own rule, the glass's valence edge passes over one filled level for every 20 anions, which in oxides usually puts it 0.2 to 0.7 eV under the highest, and with nitrogen can put it further. Its conduction edge passes over up to as many empty levels that are spread over fewer than ten atoms.", "run_times": ["r²SCAN and HSE06 on the channel's crystal in our DFT code (4 atoms): 11 s on 16 vCPUs (Intel Xeon).", "melt, quench and vibrations of the glass with PET-MAD, 6 runs (110 atoms): 908 to 1,233 s each on 4 vCPUs (Intel Xeon).", "r²SCAN relaxation of the glass in our DFT code, 6 runs (110 atoms): 151 to 735 s each on 16 vCPUs (AMD EPYC, Intel Xeon).", "levels of the glass in our DFT code, once with HSE06 and twice with dielectric-dependent PBE0, 6 runs (110 atoms): 207 to 403 s each on 16 vCPUs (AMD EPYC, Intel Xeon).", "melt and quench of the insulator on the channel with PET-MAD, 10 runs (292 atoms): 682 to 1,848 s each on 16 vCPUs (AMD EPYC, Intel Xeon).", "r²SCAN relaxation of the stack in our DFT code, 10 runs (382 atoms): 296 to 833 s each on 16 vCPUs (AMD EPYC, Intel Xeon)."]}